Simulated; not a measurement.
{"formula": "KFePO4", "space_group": "P2_1/c", "property": "effective masses", "method": {"name": "r²SCAN+U without spin–orbit coupling or phonons, as the bare bands' conductivity masses, averaged over each edge's carriers at 300 K", "program": "The DFT code and BoltzTraP2 26.3.1"}, "notes": ["A carrier's mass is the harmonic mean over directions.", "The distance to the next band is the least at one k-point, among the states within 0.1 eV of the edge.", "A density-of-states mass is that of one band with both spins which would hold as many carriers.", "The moments are held in their order, which a real crystal may have lost at 300 K. Another order, even of nearly the same energy, can halve or double a heavy mass.", "Values are capped at 50 mₑ. A heavier mass is only rough, and the interpolation's noise can make it far too light.", "These masses can depend strongly on the U, and with the same U two codes differed by a quarter in one of our tests. Real carriers in such a crystal may hop as small polarons, which are left out.", "The remaining notes are on the crystal's structure and ground state.", "In our tests on oxides, the gap in r²SCAN with a U missed measured ones by 0.5 eV on average, and was about as often too wide as too narrow.", "r²SCAN+U can choose the wrong magnetic order, or give one to a crystal that really has none."], "caution": "Some of these results are doubtful; see the notes after them.", "structure": {"cell": {"a": 9.632, "b": 8.683, "c": 11.035, "beta": 116.62}, "sites": [["K", "4e", 0.0323, 0.0041, 0.3422], ["K", "4e", 0.437, 0.5262, 0.1735], ["Fe", "4e", 0.1498, 0.6278, 0.5594], ["Fe", "4e", 0.3486, 0.1526, 0.9563], ["P", "4e", 0.1946, 0.191, 0.1491], ["P", "4e", 0.3017, 0.7179, 0.371], ["O", "4e", 0.0391, 0.1073, 0.1171], ["O", "4e", 0.1699, 0.1566, 0.5768], ["O", "4e", 0.185, 0.7082, 0.7371], ["O", "4e", 0.2631, 0.7286, 0.9854], ["O", "4e", 0.2827, 0.0742, 0.0982], ["O", "4e", 0.2867, 0.5413, 0.3524], ["O", "4e", 0.29, 0.2014, 0.3041], ["O", "4e", 0.4689, 0.7336, 0.9029]], "relaxed_in": "r²SCAN+U (U = 2.5 eV on Fe)", "starting_structure": "a calculated one from the Materials Project"}, "values": {"electron_mass_mₑ": 12, "electron_masses_by_direction_mₑ": {"at 5° from c": 11, "along b": 12, "at 5° from the normal to the bc plane": 12}, "electron_density_of_states_mass_mₑ": 2.8, "effective_density_of_conduction_states_at_300_K_per_cm3": 1.2e+20, "conduction_bottom_at": "Γ", "distance_to_the_next_conduction_band_of_its_spin_eV": 0.0, "distance_to_the_conduction_bottom_of_the_other_spin_eV": 0.08, "hole_mass_mₑ": "over 50", "hole_masses_by_direction_mₑ": {"along c": 29, "along b": "over 50", "normal to the bc plane": "over 50"}, "hole_density_of_states_mass_mₑ": 12, "effective_density_of_valence_states_at_300_K_per_cm3": 1e+21, "valence_top_at": "Γ", "distance_to_the_next_valence_band_of_its_spin_eV": 0.0, "distance_to_the_valence_top_of_the_other_spin_eV": 0.2}, "ground_state": {"method": "r²SCAN+U", "program": "dft", "energy_above_hull_meV_per_atom": 0, "magnetic_order": "ferrimagnetic"}, "notes_on_the_results": {"notes": ["Holes, whose edge lies at Γ: 28.8 mₑ along c, 74 along b and 230 normal to the bc plane, with a harmonic mean of 57. Their density-of-states mass, that of one band with both spins which would hold as many carriers as all their valleys do, is 11.8 mₑ. At the edge's own wavevector, the next band of its spin lies 0.05 eV lower. Among the states within 0.1 eV of the edge, that vertical distance falls to zero. The other spin's edge lies about 0.20 eV lower.", "The remaining notes are on the crystal's structure and ground state.", "The lowest calculated mixture of competing phases rests on the fitted energy of Fe, with which that metal's compounds are usually off by 0.1 eV for each of its atoms, and seldom by over 0.3. Alloys and other metal-rich compounds of Fe are left out in r²SCAN+U, and one of them might lower the mixture.", "Its opposed Fe moments are equal, as in an antiferromagnet, and it counts as ferrimagnetic only because no symmetry relates their sites."], "on_the_method": {"known_error": "We have no test on magnets or on bands as narrow as its electrons' and holes', whose masses depend strongly on the functional and the U, and whose real carriers often hop as small polarons."}}, "run_times": {"this_property": ["r²SCAN+U single point with band energies, 7 runs (56 atoms, 60 k-points, spin-polarised): from 77 s (bands at 26 k-points) to 6.5 min (bands at 160 k-points) on 16 vCPUs (AMD EPYC), summing to 29 min.", "BoltzTraP2, band interpolation and Boltzmann transport (56 atoms, 20 bands, 163 irreducible k-points): 6 s on 4 vCPUs (AMD EPYC).", "Together these used 7.7 vCPU-hours."]}}